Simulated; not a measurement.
{"formula": "Ba4ZrTi3O12", "space_group": "R-3m", "property": "lattice thermal conductivity", "of": {"temperature_K": 300}, "method": {"name": "harmonic phonons by finite displacements in r²SCAN", "program": "Our DFT code for the forces and phonopy 4.13 for the interpolation, with our own scripts for the force constants and sums", "known_error": "In our tests of r²SCAN, 11 of 136 crystals with a measured structure had an imaginary mode, and in 7 crystals whose lowest mode was at 20i to 73i cm⁻¹, VASP's lay within 9 cm⁻¹ of it."}, "notes": ["The remaining notes are on the crystal's structure and ground state.", "The gap in r²SCAN is typically 20 to 30% too narrow, by our tests."], "values": {"conductivity_W_per_m_K": null}, "structure": {"cell": {"a": 5.836, "c": 28.728}, "sites": [["Ba", "6c", 0, 0, 0.1321], ["Ba", "6c", 0, 0, 0.28], ["Zr", "3a", 0, 0, 0], ["Ti", "3b", 0, 0, 0.5], ["Ti", "6c", 0, 0, 0.4076], ["O", "18h", 0.1496, 0.8504, 0.4568], ["O", "18h", 0.1633, 0.8367, 0.6249]], "relaxed_in": "r²SCAN", "starting_structure": "a calculated one from the Open Quantum Materials Database"}, "ground_state": {"method": "r²SCAN", "program": "our DFT code", "energy_above_hull_meV_per_atom": 25, "magnetic_order": "none"}, "notes_on_the_results": {"notes": ["No conductivity was calculated, since the Boltzmann equation needs every phonon to be real.", "There are imaginary modes at 1 of the 4 wavevectors that were calculated. The lowest calculated mode is 21i cm⁻¹ at Γ. It has 46% of its kinetic energy on Ti, 30% on Ba and 15% on Zr, and moves the atoms mostly perpendicular to c. Ti moves furthest. So the crystal would probably distort at 0 K, unless zero-point motion prevents it. Heat can make such a structure stable, which harmonic phonons can't show."]}, "run_times": {"this_property": ["Our DFT code, r²SCAN single point (20 atoms, 128 k-points): 12 s on 4 vCPUs (AMD EPYC).", "Our DFT code, r²SCAN single point, 66 runs: from 13 s (20 atoms, 128 k-points) to 63 s (40 atoms, 64 k-points) on 16 vCPUs (AMD EPYC), summing to 40 min.", "Our DFT code, r²SCAN DFPT permittivity and Born charges with their ground state (20 atoms, 64 k-points, 64-point k-mesh for the density and further k-points of its own for the field's response): 13 s on 16 vCPUs (AMD EPYC).", "phonopy, phonon spectrum and thermal properties from given force constants (20 atoms): 5 s on 4 vCPUs (AMD EPYC).", "phonopy, phonon density of states from given force constants (20 atoms): 3 s on 4 vCPUs (AMD EPYC).", "Together these used 11 vCPU-hours."]}}